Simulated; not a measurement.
{"film": "amorphous In–Ga–Zn oxide (In:Ga:Zn = 2:3:1)", "defect": "one Cl in place of an O", "series": "Cl atoms in place of O in amorphous In–Ga–Zn oxide (In:Ga:Zn = 2:3:1), from site to site", "method": "Plane-wave PAW DFT in our DFT code, at the one k-point (¼, ¼, ¼) and at the film's own fixed lattice. r²SCAN found the structures, with the middle of a smooth cutoff at 330 eV in the searches and then at 540 eV. HSE06, DD-PBE0 and HISS are single points at those structures, at 510 eV. DD-PBE0 has 1/ε∞ = 0.282 of exact exchange, by the film's calculated ε∞, and HISS is a double range-separated hybrid. An even number of electrons was relaxed without spin, and then tested for a lower magnetic state in r²SCAN, but not in the hybrids. \"HSE06, relaxed\" is no single point, but has each structure converged again in HSE06. At each charge DFT relaxed starting structures about the site. Where a first round of those gave a form of the wanted sort, with an even number of electrons, a learned potential proposed more. The lowest form of that sort was taken, which needn't be the lowest in the cell. Where hops were searched, it then settled, step by step, into any lower minimum that it reaches with its charge kept, either over less than 0.2 eV or, if that minimum is no hop away, by a way no higher than its lowest hop. The film wasn't annealed about it. At +1 it's the ion Cl⁻ at the chosen O's site, or within 2.5 Å of it. At −1, r²SCAN searched for a form that traps two further electrons on metals, of which one lies within 4.2 Å of that site or of the ion. Where there is none, or the level (+1/−1) lies over the conduction edge, it's a shallow donor as far as this search shows, and any such trap is at most metastable. Its starts had the ion at or beside its site, so that form and level are for an ion that has had no time to diffuse away. Parting into a neutral vacancy and a distant ion is often lower, and is estimated apart, where both were calculated. That adds the vacancy's formation energy to that of the added ion that is its cell's lowest in r²SCAN, with no interaction or barrier. Charge 0 wasn't searched, since all three traps of one electron that we tested gave it to the band in a larger cell. A formation energy has the Fermi level at the same method's conduction edge, counts Cl from ½Cl₂ and O from ½O₂ at rest, and has Kumagai and Oba's correction for a charge's images. A level (q/q′) is the Fermi level at which those charges' lowest forms tie. Unless they say otherwise, levels are counted from the same method's conduction edge in the perfect cell, with its atoms at rest, so a positive one is in the band. The valence edge is that cell's highest filled level, and a level under it means that the holes would rather be in the band. Two charges' forms may lie at different places, and what is calculated from both then includes the energy of that move. The edges are from a 2×2×2 mesh through Γ. Electrons that spread over more than a quarter of the atoms are the band's, and give no value. Atoms' charges and spins, lengths and harmonic wavenumbers are r²SCAN's, the last with all but the defect's own atoms held. A free energy adds the ideal gases, those atoms' modes and an O₂'s spin states, less the chosen O's three modes for each O of the film that those atoms include or replace, and no other change in the film's vibrations or edges. To see whether the glass itself had relaxed, each of r²SCAN's forms was undone and relaxed, which can miss a gain. A form one hop away wasn't, and may include one. It's the end of a hop that was recorded, and others may end lower. In, Ga and Zn count as bonded to O, F or N within 2.65, 2.35 and 2.5 Å, and to Cl within 0.35 more. Two anions are bonded within 2.1 Å, or 2.3 with Cl. A metal's count of O leaves out an added O₂. Its bond to O is broken or made if it passes that length by 0.15 Å on both sides. Coordinates are in Å from the middle of the defect's anions, or from the O that has most of a lone hole, as are a form's distances to the chosen site and to other forms. The film's change leaves out any atom that is added or taken out, with its bonds.", "film's_making": "The film is modelled by 8 cubic, periodic and stoichiometric cells of 174 atoms, with no surface and no hydrogen of their own. A learned potential cooled each from a melt, at 10 K/ps from 1,900 to 700 K, at no pressure. r²SCAN relaxed the cells to zero pressure, though a cube keeps a shear stress of about 1 GPa, and aged them: it put a vacancy (neutral, and +2) or a proton at each O, or a hydride beside each metal atom, relaxed, undid that and relaxed again, and kept any form that was over 0.04 eV lower with no O–O or metal–metal bond. A wider search can still find lower ones. A sputtered or ALD film isn't made so, and its structure may differ.", "known_errors": "At 30 sites of ten such defects in three compositions, r²SCAN's search was repeated with up to twice the starts and other random shakes. Of their 55 forms, 51 kept their energy within 0.05 eV. The other four differed by 0.3 to 0.5 eV (20 to 35% of r²SCAN's mean gap), two each way, so a search can miss a lower form. The two that fell were among the five traps beside F or Cl, so the level (+1/−1) may well be too high, there by 0.15 eV. In cells four times as large, relaxed again in r²SCAN at the lower cutoff and with no new search, 55 formation energies moved by 0.13 eV, and 39 levels by 0.12 (root mean squares; both about 9% of that gap). Those of charged added O, of two holes and of two trapped electrons moved by up to 0.5. At the same structures, 16 r²SCAN levels differed in VASP by 0.04 eV, and 47 formation energies by 0.08 (root mean squares; 3 and 6% of that gap). At 15 sites this defect's formation energy at +1 was higher there, by 0.13 eV (9%) on average, for a reason that we haven't traced. From each method's conduction edge, 27 two-electron levels of added O, and of N, F or Cl in an O's place, lay on average 0.60 eV higher in r²SCAN than in the RPA with G₀W₀'s edge, and 0.42 higher in HSE06 (20 and 14% of G₀W₀'s gap). DD-PBE0's and HISS's differed from the RPA's by 2 and 4% of it (root mean squares).", "lab_check": "No energy or level of this defect in an amorphous film was compared with a measurement, so those and their trends with composition are unchecked. In crystals, the enthalpies of making ZnCl₂, GaCl₃ and InCl₃ from their metals' oxides and Cl₂, with O₂ given off, were compared with measured ones, at 298 K and with r²SCAN's harmonic modes. HSE06's were 0.06 eV off for each Cl (a root mean square; 25% of these small enthalpies), within our bar of 0.2 eV, r²SCAN's 28%, DD-PBE0's 24% and HISS's 9%. HSE06's changes between metals were off by 12% of the measured changes, within our bar of 50%. None has dispersion, which would lower these open crystals, so errors may cancel there. HSE06's gap of amorphous InGaZnO₄ is 21% under measured ones, and DD-PBE0's and HISS's are 8 to 9% over.", "cell": {"atoms": "In24 Ga36 Zn12 O102", "side_Å": 13.13, "film's_density_g/cm³": 5.81}, "site": "cell 6, site 72 (InGa2), an O that was chosen at random, apart from its cell's others", "that_O_in_the_perfect_film": {"its_metals_(and_how_many_O_each_has)": "Ga at 1.84 Å (4 O), Ga at 1.85 Å (4 O), In at 2.16 Å (6 O)", "Bader_charge_e": -1.31, "electron's_potential_energy_over_the_mean_at_O_eV": -0.36, "atoms_within_3.5_Å_of_it_xyz": "O 0.00 0.00 0.00; Ga -1.21 -0.96 1.01; Ga -0.35 0.70 -1.68; In 1.91 -0.85 0.55; O 0.31 -1.68 1.94; O -0.97 2.40 -1.35; O 1.14 0.63 -2.74; O -2.26 -2.04 -0.04; O 2.35 -1.32 -1.44; O -1.84 -0.07 -2.48; O -2.48 -0.27 2.17; O 3.26 0.84 0.24; Ga -3.06 -0.83 -1.26"}, "cell's_gap_eV": {"r²SCAN": 1.62, "HSE06": 2.73, "DD-PBE0": 3.75, "HISS": 3.71, "HSE06, relaxed": 2.79}, "calculated_static_permittivity_in_the_correction": 12.9, "charges": [{"charge": "+1", "starting_structures": "25", "it_is": "a chloride ion", "its_anions": [{"atom": "Cl", "its_metals_(and_how_many_O_each_has)": "Ga at 2.34 Å (3 O), Ga at 2.63 Å (4 O), In at 2.64 Å (5 O)", "Bader_charge_e": -0.64}], "from_the_chosen_site_Å": 0.66, "film's_change": {"furthest_move": "O by 0.73 Å", "move_over_0.5_Å": "1 O and 1 Ga", "bonds_broken": "1 In–O", "bonds_made": "1 Ga–O"}, "atoms_within_3.5_Å_xyz": "Cl 0.00 0.00 0.00; Ga -0.30 0.29 -2.30; Ga -1.24 -2.08 1.01; In 2.18 -1.45 0.31; O 0.59 -2.24 1.59; O -0.88 1.99 -1.98; O 1.64 2.62 -1.00; O 0.46 0.46 3.19; O -2.42 -1.02 1.94; O 1.29 0.05 -3.08; O -3.25 0.28 -0.73; O -2.09 -2.64 -0.48; O -1.76 -0.62 -2.85; O 3.43 0.27 -0.04", "its_own_atoms'_wavenumbers_cm⁻¹": [282, 181, 151], "formation_energy_eV": {"r²SCAN": 2.02, "HSE06": 2.31, "DD-PBE0": 2.72, "HISS": 2.78, "HSE06, relaxed": 2.33}, "of_which_the_images'_correction_in_r²SCAN_eV": 0.09, "to_add_for_a_free_energy_eV": {"against": "1 bar of Cl₂ and 0.2 bar of O₂", "100 °C": -0.05}}, {"charge": "−1", "starting_structures": "45, of which 23 shared their charge with a band, or had no bond to hold it", "it_is": "a chloride ion, with two electrons trapped near it", "its_anions": [{"atom": "Cl", "its_metals_(and_how_many_O_each_has)": "In at 2.53 Å (5 O)", "Bader_charge_e": -0.68}], "trapped_electrons": {"of_the_highest_filled_level": "Ga with 3 O has 19% (and gains 0.68 e), Ga with 3 O has 15% (and gains 0.53 e)", "closest_of_those_metals": "Ga–Ga at 2.63 Å, against 3.28 in the perfect film"}, "from_the_chosen_site_Å": 2.83, "film's_change": {"furthest_move": "Ga by 0.36 Å"}, "atoms_within_3.5_Å_xyz": "Cl 0.00 0.00 0.00; In 2.38 -0.56 0.64; O 0.09 -1.50 2.28; O 1.36 1.00 -2.36; Ga -0.50 1.63 -2.37; O -1.22 -0.04 -2.87; O -2.81 0.32 1.32; O 0.20 2.93 -1.17; O 2.81 1.53 0.15; Ga 1.92 2.32 -1.23; In -2.06 -1.44 2.22; O 2.25 0.22 2.64", "its_own_atoms'_wavenumbers_cm⁻¹": [234, 205, 87], "trapped_electrons'_Kohn–Sham_level_from_the_conduction_edge_eV": {"r²SCAN": -1.25, "HSE06": -1.95, "DD-PBE0": -2.88, "HISS": -2.61, "HSE06, relaxed": -1.87}, "formation_energy_eV": {"r²SCAN": 3.01, "HSE06": 3.0, "DD-PBE0": 2.6, "HISS": 2.92, "HSE06, relaxed": 2.94}, "of_which_the_images'_correction_in_r²SCAN_eV": 0.11, "to_add_for_a_free_energy_eV": {"against": "1 bar of Cl₂ and 0.2 bar of O₂", "100 °C": -0.07}}], "between_the_charges'_forms_in_r²SCAN_Å": {"+1 and −1": 2.2}, "levels_from_the_conduction_edge_eV": {"(+1/−1)": {"r²SCAN": 0.49, "HSE06": 0.35, "DD-PBE0": -0.06, "HISS": 0.07, "HSE06, relaxed": 0.31}}, "stablest_of_these_charges_at_the_conduction_edge,_before_any_hop": {"r²SCAN": "+1", "HSE06": "+1", "DD-PBE0": "−1", "HISS": "+1", "HSE06, relaxed": "+1"}, "those_methods_agree_on_it": false, "formation_energy_of_this_site's_bare_vacancy,_before_any_settling_elsewhere,_by_charge_eV": {"+2": {"r²SCAN": 4.37, "HSE06": 4.56, "DD-PBE0": 5.48, "HISS": 5.63, "HSE06, relaxed": 4.63}, "0": {"r²SCAN": 4.28, "HSE06": 4.13, "DD-PBE0": 4.22, "HISS": 4.62, "HSE06, relaxed": 4.13}}, "energy_of_filling_it_from_½Cl₂,_with_electrons_at_the_conduction_edge_eV": {"from charge 0 to +1": {"r²SCAN": -2.26, "HSE06": -1.83, "DD-PBE0": -1.5, "HISS": -1.84, "HSE06, relaxed": -1.8}, "from charge +2 to +1": {"r²SCAN": -2.35, "HSE06": -2.26, "DD-PBE0": -2.76, "HISS": -2.86, "HSE06, relaxed": -2.3}}, "if_it_parts_into_that_vacancy_and_a_distant_ion": {"added_ions_compared_in_this_cell": 1, "formation_energy_of_the_lowest_at_−1_eV": {"r²SCAN": -1.85, "HSE06": -1.91, "DD-PBE0": -2.43, "HISS": -2.67, "HSE06, relaxed": -1.96}, "its_sum_with_the_neutral_vacancy's_eV": {"r²SCAN": 2.43, "HSE06": 2.23, "DD-PBE0": 1.79, "HISS": 1.95, "HSE06, relaxed": 2.17}, "that_sum_over_the_searched_form_at_−1_eV": {"r²SCAN": -0.57, "HSE06": -0.77, "DD-PBE0": -0.82, "HISS": -0.97, "HSE06, relaxed": -0.78}, "level_(+1/−1)_with_that_sum,_from_the_conduction_edge_eV": {"r²SCAN": 0.21, "HSE06": -0.04, "DD-PBE0": -0.46, "HISS": -0.41, "HSE06, relaxed": -0.08}}, "notes": ["At charge −1 the ion lies 2.8 Å from its site, so that form may be better seen as an added ion near a neutral vacancy.", "In r²SCAN, HSE06, HISS and relaxed HSE06 it's a shallow donor here, unless the ion can leave its site behind, and this form at −1 is at most metastable."], "note_on_the_runs": "A run of rough relaxations has up to four, with the time of all and the steps of the longest.", "run_times": ["rough r²SCAN relaxations of a search, in our DFT code, 24 runs (174 atoms): 66 to 2,272 s each on 4 vCPUs (AMD EPYC, Intel Xeon).", "relaxations with a learned potential, and not DFT (174 atoms): 6 s on one shared H100.", "r²SCAN relaxation and single point, in our DFT code, 3 runs (174 atoms): 164 to 287 s each on 8 vCPUs (AMD EPYC, Intel Xeon).", "single points in HSE06, DD-PBE0, HISS, with the search for lower states, in our DFT code, 3 runs (174 atoms): 44 to 59 s each on one H100.", "HSE06 relaxation and single point, in our DFT code, 3 runs (174 atoms): 24 to 30 s each on one H100.", "r²SCAN force constants by finite differences, in our DFT code, 3 runs (174 atoms): 220 to 399 s each on 8 vCPUs (AMD EPYC, Intel Xeon).", "the molecule Cl₂ in each method, with its modes, in our DFT code (2 atoms): 702 s on 8 vCPUs (Intel Xeon).", "the molecule O₂ in each method, in our DFT code (2 atoms): 42 s on one H200.", "single points in r²SCAN, HSE06, DD-PBE0, HISS, with the search for lower states, in our DFT code (174 atoms): 141 s on one H100.", "single points in HSE06, with the search for lower states, in our DFT code (174 atoms): 43 s on one H100."]}